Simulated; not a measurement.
{"compound": "Bi(Me)3", "formula": "C3H9Bi", "g_per_mol": 254.1, "ligands_with_charges_guessed_from_their_bond_lengths": {"Me": "[CH3-], bound by 1 C"}, "crystal": "The start is a measured structure (at 150 K, Schulz et al., 2013, doi:10.1021/om400730r; COD 4081633). As it's used here, it's in P-1 and is made of molecules, with 2 C3H9Bi in a primitive cell.", "method": "Plane-wave PAW DFT in VASP 6.6.1, at 520 eV, without spin–orbit coupling. rev-vdW-DF2 relaxed the crystal, with its cell and in its starting symmetry unless a mode at Γ proved clearly unstable, and the free molecule. r²SCAN-D4, r²SCAN+rVV10 and, in all but the dearest crystals, PBE0-D4 are single points on those structures. The compound is taken to stay this crystal and to evaporate whole: melting, other crystal forms, the loss of a ligand and decomposition weren't calculated, so a value doesn't show that it can be sublimed. Each molecule is in a cube that keeps it over 9 Å from its images, with a dipole correction. The crystal's k-mesh is 3×3×2 for its energies, in a primitive cell of 6.1×6.5×8.8 Å. PBE0's exact exchange is cut off at 7 Å in both phases. No larger or smaller molecule was tried in the vapour. Every method shares rev-vdW-DF2's harmonic vibrations. The crystal has no thermal expansion or disorder, which overstates the entropy of sublimation and the pressure. The gas is ideal, with one conformer and any mirror image. Above its melting point the real pressure is the liquid's, which is lower. The vibrations come from finite differences, of 0.015 Å in the gas and 0.015 Å in the crystal, in a cell of 286 atoms at one k-point, with Phonopy and no dipole–dipole correction. Imaginary modes count as real, and none as under 8 cm⁻¹. By our own approximation, each group that can turn has a weak further spring, so that its entropy tends to a free rotor's and doesn't grow without limit.", "known_errors": ["In a check against measurements, rev-vdW-DF2 met our marks for enthalpies and temperatures, but missed our mark for changes between like compounds. They're mostly halides, carbonyls, cyclopentadienyls and β-diketonates, with no amide or alkoxide. Some vibrations, single points and gases' shapes were redone after its first scores.", "On 69 measured crystals the enthalpy's mean error was 13% in rev-vdW-DF2, 13% in r²SCAN-D4, 19% in r²SCAN+rVV10 and 11% in PBE0-D4, with biases of +8%, +3%, +17% and +3%. Part of that is the measurements', as two of one compound differ by 13% on average, in the 39 that have several. In rev-vdW-DF2 the change between 92 like pairs was off by 14 kJ/mol (81% of its mean size), with the right sign in 40 of the 53 changes of 10 kJ/mol or more.", "On 29, the kelvins at which a measured pressure is reached were off by 8%, 12%, 8% and 12%, in that order of methods, and the pressures by a mean 1.0, 1.6, 1.0 and 1.7 powers of ten. For the 16 metal-organics, hypothetical packings included, log10 of the calculated pressure over the measured one averaged +1.2, +1.9, +0.1 and +2.4, and 9 M(acac)3's entropies of sublimation were 12 to 20% too high, which r²SCAN+rVV10's high enthalpies offset.", "Hypothetical packings were off by 24% in 25 enthalpies and 15% in 6 temperatures, in rev-vdW-DF2. The worst temperature, ZrBr4's, was off by -44%.", "A second DFT program, our DFT code, repeated 44 early crystals' static energies on the same structures. It differed by a mean 1.5% in r²SCAN+rVV10, but was always lower in rev-vdW-DF2: by 4 to 7% for compounds with carbon, and by up to 18% for halides.", "In small crystals, 680 eV (six tested) or finer grids (five) moved the static energies by 0.6% at most. Another 3 Å on the least vacuum and the mesh's least repeat (eleven) moved them by up to 0.3%, or 2% in SbI3. A larger cell for the vibrations moved six crystals' entropies by up to 1.6%, and their lowest optical modes by up to 7%, but in 39 whose first cell had forces of over 0.04 eV/Å it moved the entropy by up to 6%, and in 17 of those a low mode by 10 to 58%. ", "For a random 30 early molecules of over 35 atoms, a longer search of the gas's shapes, from another seed, gained at most 0.6 kJ/mol (0.3% of the static energy). "], "spin": {"net_unpaired_electrons": "0", "about": "No other spin of the crystal's own molecule was calculated."}, "sublimation": [{"change": "Bi(Me)3, crystal → Bi(Me)3, gas", "static_energy_kJ_per_mol": {"rev-vdW-DF2": 48.0, "r²SCAN-D4": 46.9, "r²SCAN+rVV10": 51.5, "PBE0-D4": 51.8, "range": "4.9 kJ/mol, 10% of their mean size"}, "enthalpy_at_298_K_kJ_per_mol": {"rev-vdW-DF2": 43.9, "r²SCAN-D4": 42.8, "r²SCAN+rVV10": 47.3, "PBE0-D4": 47.7, "range": "4.9 kJ/mol, 11% of their mean size"}, "entropy_at_298_K_and_1_bar_J_per_mol_K": 164, "zero_point_change_kJ_per_mol": -1.5}], "vapour_pressure_over_the_crystal": {"°C": [-125, -75, -25, 25], "log10_Pa": {"r²SCAN-D4": [-1.8, 4.5, 6.1], "r²SCAN+rVV10": [-3.4, 1.0, 3.6, 5.3], "PBE0-D4": [-3.5, 0.9, 3.5, 5.2]}, "K_at_which_it_is_133_Pa_(1_Torr)": {"rev-vdW-DF2": 202, "r²SCAN-D4": 197, "r²SCAN+rVV10": 217, "PBE0-D4": 219, "range": "22 K, 11% of their mean size"}}, "parts_of_the_first_static_energy_kJ_per_mol": {"parting_the_rigid_molecules_in_rev-vdW-DF2": 50.0, "their_relaxing_in_the_gas_in_rev-vdW-DF2": -2.1, "the_D4_term_of_r²SCAN-D4": 29.3, "the_D4_term_of_PBE0-D4": 57.1}, "in_rev-vdW-DF2": {"mean_bonds_Å": {"measured": {"Bi–C": 2.26}, "relaxed_crystal": {"Bi–C": 2.29}, "gas": {"Bi–C": 2.282}}, "crystal": {"density_g_per_cm3": 2.973, "short_contacts_between_molecules_Å": {"H···H": 2.36, "C···H": 3.11, "C···C": 3.82, "Bi···Bi": 3.92}, "lowest_optical_modes_at_Γ_cm-1": "26 37 39 57 64 68 82 87 90 95 105 120", "space_group": "P-1", "hall_symbol": "-P 1", "cell_Å_and_degrees": [6.07, 6.397, 8.772, 70.222, 83.551, 62.468], "fractional_sites": "Bi 0.2054 0.6622 0.1438; C 0.8326 0.6452 0.1665; C 0.1586 0.7797 0.3688; C 0.4160 0.2493 0.2909; H 0.8676 0.4615 0.1641; H 0.7039 0.7936 0.0644; H 0.7542 0.6701 0.2819; H 0.0704 0.6805 0.4603; H 0.0421 0.9820 0.3374; H 0.3432 0.7298 0.4153; H 0.6040 0.2086 0.3246; H 0.4276 0.1378 0.2159; H 0.3159 0.2081 0.4004"}, "gas": {"Bi(Me)3": {"search": "The learned potential OrbMol-v2 relaxed 16 shaken starts, with any groups turned, and no other isomer tried. DFT relaxed the shape that it has in the crystal's start, and the potential's lowest. They ended within 0.3 kJ/mol.", "ligand_atoms_at_bonding_distance": "Bi has 3 C", "dipole_D": 0.37, "symmetry_within_0.3_Å": {"symmetry_number": 3}, "lowest_modes_cm-1": "77 94 94 146 146 156 449 449 451 649 668 668", "structure_Å": "Bi -0.084 0.128 -0.173; C -0.529 -2.096 0.079; C -0.489 0.557 2.032; C 2.147 -0.177 0.197; H -0.006 -2.456 0.974; H -0.176 -2.640 -0.807; H -1.611 -2.240 0.192; H 0.028 -0.201 2.634; H -1.570 0.513 2.219; H -0.113 1.557 2.283; H 2.268 -0.825 1.075; H 2.622 0.795 0.379; H 2.600 -0.649 -0.684"}}}, "run_times": ["r²SCAN single point on a molecule, to choose its spin, in VASP (13 atoms): 52 s on 16 vCPUs (AMD EPYC).", "rev-vdW-DF2 relaxation of a crystal and its cell in VASP (26 atoms): 323 s on 16 vCPUs (Intel Xeon).", "rev-vdW-DF2 force constants of a crystal by finite differences in VASP, 5 runs (286 atoms): 2,447 to 3,445 s each on 32 vCPUs (AMD EPYC, Intel Xeon).", "phonons and free energies from the force constants, in Phonopy (26 atoms): 3 s on 4 vCPUs (AMD EPYC).", "single points on a crystal, up to r²SCAN+rVV10, in VASP (26 atoms): 97 s on 16 vCPUs (AMD EPYC).", "single points on a crystal, up to PBE0, in VASP (26 atoms): 827 s on 16 vCPUs (AMD EPYC).", "rev-vdW-DF2 single point on a molecule in its crystal's shape, in VASP (13 atoms): 46 s on 16 vCPUs (AMD EPYC).", "a search of a molecule's shapes, with the learned potential OrbMol-v2 (13 atoms): 14 s on 8 vCPUs (Intel Xeon).", "rev-vdW-DF2 relaxation of a molecule in VASP, 2 runs (13 atoms): 140 to 171 s each on 16 vCPUs (AMD EPYC).", "rev-vdW-DF2 force constants of a molecule by finite differences in VASP (13 atoms): 555 s on 16 vCPUs (AMD EPYC).", "single points on a molecule, up to r²SCAN+rVV10, in VASP (13 atoms): 138 s on 16 vCPUs (AMD EPYC).", "single points on a molecule, up to PBE0, in VASP (13 atoms): 68 s on 16 vCPUs (Intel Xeon)."]}